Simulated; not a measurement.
{"formula": "Ag3BO3", "space_group": "R32", "property": "electron–phonon coupling and superconductivity", "method": {"name": "An attempt at harmonic phonons and their coupling to the electrons by linear response in r²SCAN, without spin–orbit coupling", "program": "dft", "known_error": "In our tests, several metals that have been made had an imaginary phonon in PBEsol, and of the 48 that didn't, three had one in r²SCAN."}, "notes": ["The remaining notes are on the crystal's structure and ground state.", "A real form can lie above another if it is made at high pressure or temperature. DFT can also misrank two forms, as r²SCAN puts rutile above anatase, and hcp Co above bcc.", "r²SCAN puts Cu's and Ag's filled d levels too high, so such a compound's gap is typically 0.8 to 1.5 eV too narrow, and can close."], "values": {"electron_phonon_coupling_lambda": null, "superconducting_temperature_K": null}, "structure": {"cell": {"a": 10.071, "c": 3.193}, "sites": [["Ag", "9d", 0.4883, 0, 0], ["B", "3a", 0, 0, 0], ["O", "9d", 0.8637, 0, 0]], "relaxed_in": "r²SCAN", "starting_structure": "a measured one from the Crystallography Open Database"}, "ground_state": {"method": "r²SCAN", "program": "dft", "energy_above_hull_meV_per_atom": 58, "magnetic_order": "none"}, "notes_on_the_results": {"notes": ["No value is given. In r²SCAN it has an imaginary harmonic phonon, of 6.3i meV at q = (0, 1, 0.5) in the reciprocal axes of the cell that is given. The crystal may distort, or be held by its atoms' own motion, or the functional may be wrong. Over the two modes of that frequency, O has 58% of the atoms' mean square displacement, Ag 21% and B 21%. That displacement is 96% in the plane of a and b. O moves almost rigidly with its nearest neighbours (B).", "The remaining notes are on the crystal's structure and ground state.", "The crystal lies 58 meV per atom above another structure of this formula, a measured one (COD 1509894) in space group R-3c."]}, "run_times": {"this_property": ["r²SCAN single point, 2 runs (7 atoms): 6 s (112 k-points) and 29 s (1,024 k-points) on 4 vCPUs (Intel Xeon).", "r²SCAN relaxation (7 atoms, 432 k-points, 2 steps): 17 s on 4 vCPUs (Intel Xeon).", "r²SCAN DFPT electron–phonon coupling with its ground state, Boltzmann resistivity and Eliashberg equations, stopped early after an imaginary phonon (7 atoms, 432 k-points, 16-point q-mesh): 2.4 min on 60 vCPUs (Intel Xeon).", "Together these used 2.5 vCPU-hours."]}}